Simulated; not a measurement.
{"property": "migration barrier of a dopant or an impurity", "host": "BN", "host_structure": "hexagonal", "guest": "S", "defect": "interstitial S", "charge": 0, "unpaired_electrons": 0, "choice_of_charge": "A rough first look in r²SCAN tried the charges +2, 0 and −2, and set aside +2, for which it had no lowest form that held its carriers. This one was taken as the lowest of the rest over part of the gap. It needn't be the stable one at a given Fermi level.", "definition": "The highest point of the lowest path that was found on which the guest can travel without end in at least one direction, counted from the defect's lowest form (a form is a relaxed local minimum), at a fixed charge and spin. As for diffusion in equilibrium, the path needn't pass through that form, though a guest that starts there has to get out of it first. The guest may take a host atom's site while that atom stays beside it (within 3.3 Å for the lowest form, unless the path has a lower one, and about 4.7 Å on the way, or 0.3 Å more in the larger cell). It leaves out the energy to form the defect, and any trapping at others.", "method": "Plane-wave PAW DFT in our DFT code, on the host's measured lattice (Wyckoff, Crystal Structures, volume 1, 1963), with the supercell fixed and all atoms free, but for one far atom in each layer, whose two coordinates along the layer were fixed to keep the layers in register. Forms were relaxed from many starts and joined by climbing-image elastic bands, in r²SCAN at 420 eV, in 128 sites with one mean-value k-point. The search then went on from its low forms and hops in 432 sites with the Γ point. In all it took 57 relaxations and 48 bands in r²SCAN. r²SCAN's barrier is from single points on the deciding structures, at 520 eV with one mean-value k-point. HSE06's adds to each of those the change from r²SCAN to HSE06 in the 128-site cell, where both relaxed the forms and the bands. HSE06 had no search of its own. The barrier has no spin polarisation. Single points at 420 eV, with the searches' k-points, then tested the lowest form and the highest saddle against r²SCAN's triplet and, if that lay under 2.5 eV above, against a start with opposite spins. Warnings about magnetism can come from those. There is no zero-point, thermal, spin–orbit or added dispersion term.", "known_errors": "Against measured barriers of interstitials, r²SCAN missed 13 in covalent semiconductors, mostly silicon, by 0.11 eV on average (at worst 0.75 too low); 5 of H, Li and He in TiO₂, SnO₂ and In₂O₃ by 0.42 eV on average (at worst 1.15 too low); and 10 loosely measured ones, most in nitrides, by 0.43 eV on average (at worst 1.15 too low). HSE06 did about as well. None was of a halogen or in HfO₂, ZrO₂ or Al₂O₃, and a measured barrier can include trapping or be along a harder direction. The search can miss a lower form or path. A second one, with other random starts and twice the effort, moved 3 of 97 barriers by over 0.1 eV. VASP, on the same structures, came within 0.02 eV of 18 r²SCAN barriers of closed-shell defects in hosts with a gap, on average, and 0.11 at worst.", "migration_barrier_eV": {"r2SCAN": 0.11, "HSE06": 0.14}, "r2SCAN_barrier_is_for_travel": "within the (0 0 1) plane", "directions": {"about": "These are r²SCAN's as relaxed, and those by extent count from form A. Directions and planes are in the conventional cell, and stand for their equivalents, which together may span more dimensions than one path does. All but the lowest had a lighter search, and so are upper bounds.", "r2SCAN_barriers_by_extent_of_travel_eV": {"within the (0 0 1) plane": 0.11}}, "path": {"about": "Structures and energies here are r²SCAN's as relaxed, before the final single points, and energies count from form A. A letter stands for all of a form's copies by symmetry, and a hop may be taken either way. Up to five of the lowest forms are listed, with those on the path. Other atoms than those named may lie well off their sites.", "forms": {"A": {"r2SCAN_energy_eV": 0.0, "is": "S between the sites. Nearest to the guest are 1 N at 1.88 Å and 1 B at 2.04 Å."}, "B": {"r2SCAN_energy_eV": 3.09, "is": "S 0.9 Å from a site of N, with a displaced N atom 2.7 Å from it. Nearest to the guest are 3 B at 1.81 to 1.96 Å."}, "C": {"r2SCAN_energy_eV": 3.49, "is": "S 0.9 Å from a site of N, with a displaced N atom 2.7 Å from it. Nearest to the guest are 3 B at 1.80 to 1.84 Å."}, "D": {"r2SCAN_energy_eV": 3.51, "is": "S 0.8 Å from a site of N, with a displaced N atom 3.0 Å from it. Nearest to the guest are 2 B at 1.78 to 1.79 Å and 1 B at 2.02 Å."}}, "hops": [{"hop": 1, "between": ["A", "A"], "largest_moves": "S by 1.8 Å", "r2SCAN_energies_along_it_eV": [0.01, 0.01, 0.0, 0.11, 0.0, 0.01], "is_the_highest": true}, {"hop": 2, "between": ["A", "A"], "largest_moves": "S by 0.5 Å", "r2SCAN_energies_along_it_eV": [0.01, 0.0, 0.01, 0.0, 0.01]}], "a_sequence_of_hops_that_repeats": [1, 2], "at_the_highest_saddle": "Nearest to the guest are 2 N at 2.14 Å and 2 B at 2.22 Å."}, "r2SCAN_as_relaxed_by_sites_in_the_supercell_eV": {"128": 0.11, "432": 0.11, "128, for the larger cell's form and saddle": 0.11}, "structures": {"about": "The cells are the host's measured ones. The atoms are those within 4.5 Å of the guest, in Å from it, as r²SCAN relaxed them. The saddle needn't lie beside the lowest form.", "space_group": "P6_3/mmc (194)", "conventional_cell_ang": [[2.504, 0.0, 0.0], [-1.252, 2.169, 0.0], [0.0, 0.0, 6.661]], "supercell_ang": [[15.024, 0.0, 0.0], [-7.512, 13.011, 0.0], [0.0, 0.0, 19.983]], "lowest_form": ["S 0.00 0.00 0.00", "N 0.00 -0.31 1.85", "B 0.00 1.20 1.65", "B -1.29 -1.04 1.72", "B 1.30 -1.04 1.72", "B 0.00 -0.34 -2.48", "N 0.00 1.12 -2.38", "N -1.27 1.90 1.77", "N 1.28 1.90 1.77", "N -1.26 -1.06 -2.45", "N 1.27 -1.06 -2.45", "N -2.52 -0.29 1.72", "N 2.53 -0.29 1.72", "B 1.26 1.84 -2.23", "B -1.25 1.84 -2.23", "N -1.26 -2.47 1.63", "N 1.26 -2.48 1.63", "B -2.51 1.16 1.70", "B 2.52 1.16 1.70", "B 2.50 -0.33 -2.26", "B -2.50 -0.33 -2.26", "N 2.51 1.12 -2.20", "N -2.50 1.12 -2.20", "B 0.00 -3.19 1.58", "B -1.25 -2.49 -2.27", "B 1.26 -2.49 -2.27", "N 0.00 -3.21 -2.20", "B -1.26 3.33 1.62", "B 1.26 3.33 1.62", "N 1.25 3.28 -2.08", "N -1.25 3.28 -2.08", "B -3.76 -1.02 1.57", "B 3.77 -1.02 1.57", "B -2.51 -3.19 1.52", "N 0.00 4.04 1.56", "B 2.51 -3.19 1.52", "N -3.75 -1.04 -2.11", "N 3.75 -1.04 -2.11", "N -3.76 1.87 1.56", "N 3.76 1.88 1.57"], "highest_saddle": ["S 0.00 0.00 0.00", "N 0.00 -0.69 2.03", "N 0.00 0.69 -2.03", "B 0.00 -0.80 -2.07", "B 0.00 0.80 2.07", "B -1.28 1.42 -1.92", "B -1.28 -1.42 1.92", "B 1.28 1.42 -1.92", "B 1.28 -1.42 1.92", "N -1.27 -1.50 -2.15", "N -1.27 1.50 2.15", "N 1.27 1.50 2.15", "N 1.27 -1.50 -2.15", "N -2.51 0.69 -1.94", "N -2.51 -0.69 1.94", "N 2.51 0.69 -1.94", "N 2.51 -0.69 1.94", "B -2.51 -0.76 -1.99", "B -2.51 0.76 1.99", "B 2.51 0.76 1.99", "B 2.51 -0.76 -1.99", "N -1.25 2.85 -1.80", "N 1.25 2.85 -1.80", "N -1.25 -2.86 1.80", "N 1.25 -2.86 1.80", "B -1.26 2.93 1.98", "B 1.26 2.93 1.98", "B -1.26 -2.93 -1.98", "B 1.26 -2.93 -1.98", "B 0.00 3.58 -1.76", "B 0.00 -3.58 1.76", "N 0.00 3.64 1.91", "N 0.00 -3.64 -1.91", "B -3.76 1.42 -1.80", "B -3.76 -1.42 1.80", "B 3.76 1.42 -1.80", "B 3.76 -1.42 1.80", "N -3.76 1.47 1.85", "N -3.76 -1.47 -1.85", "N 3.76 1.47 1.85", "N 3.76 -1.47 -1.85"]}, "warnings_in_any_run_including_those_set_aside": {"cutoff_below_recommended": "The cutoff of 420 eV is below the recommended 500 eV.", "neb_end_point": "The last end point has a residual force of 0.397 eV/Å, so the barrier from this end point is underestimated.", "barrier_in_doubt": "The path is highest at an end point, so it has no barrier, to the accuracy of force_tolerance."}, "run_times": ["a first look at one charge, with several r²SCAN relaxations side by side, in our DFT code (129 atoms): 324 s on 16 vCPUs (AMD EPYC).", "a stretch of the search, which is many r²SCAN relaxations and elastic bands, in our DFT code, 2 runs (129 to 433 atoms): 2,411 to 2,984 s each on 16 vCPUs (AMD EPYC).", "r²SCAN single point, in our DFT code, 2 runs (129 atoms): 18 to 26 s each on 16 vCPUs (AMD EPYC).", "r²SCAN single point, at the higher cutoff and on the finer mesh, in our DFT code, 3 runs (433 atoms): 83 to 135 s each on 16 vCPUs (AMD EPYC, Intel Xeon).", "relaxations in r²SCAN and then in HSE06, in our DFT code (129 atoms): 64 s on 16 vCPUs (AMD EPYC).", "elastic bands in r²SCAN and then in HSE06, with their ends' relaxations, in our DFT code, 2 runs (129 atoms): 306 to 349 s each on 16 vCPUs (AMD EPYC).", "HSE06 single point, in our DFT code (129 atoms): 50 s on 16 vCPUs (AMD EPYC).", "r²SCAN single points that test a closed shell against spin-polarised states, in our DFT code, 3 runs (129 to 433 atoms): 53 to 270 s each on 16 vCPUs (AMD EPYC)."]}